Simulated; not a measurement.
{"formula": "Sr2CuO2Br2", "space_group": "I4/mmm", "property": "the electronic and static permittivities, Born charges and optical vibrations at Γ", "method": {"name": "the dielectric response, starting from the crystal as relaxed in r²SCAN+U+rVV10 (U = 3 eV on Cu)", "program": "our DFT code", "run_in": "r²SCAN+U+rVV10, with HSE06's ε∞", "as_run": ["Our DFT code calculated the vibrations at Γ and the Born charges in r²SCAN+U+rVV10, from the forces and the Berry phases with atoms moved, for the relaxed crystal, in its magnetic order and averaged over that order's domains. Perturbation theory here doesn't take that functional with spin, so the electronic permittivity is HSE06's, on the same structure. In our tests HSE06's electronic permittivity was 5% below the measured one in MnO, and 7 to 25% below PBEsol+U's in four oxides."], "by_quantity": ["birefringence: HSE06, on the structure from r²SCAN+U+rVV10, of the electrons alone, at long wavelengths; in size", "electronic permittivity: HSE06, on the structure from r²SCAN+U+rVV10", "refractive index: HSE06, on the structure from r²SCAN+U+rVV10, of the electrons alone, at long wavelengths"], "in_general": "Perturbation theory gives the electronic permittivity and, except in most magnets, the Born charges. Where it can't take the ground state's functional, another stands in. Harmonic vibrations give the ions' part. Against measurements, r²SCAN's electronic permittivity was typically 5% off (HSE06's 2%), at worst 31% high or 66% low, and the top frequency 3%. Across 120 crystals, r²SCAN's static permittivity was typically 4% off below 20, and 21% above. Our DFT code gives the electrons' response and force constants. A repeat uses VASP. Our own scripts take slopes where runs give only forces or Berry phases, impose symmetry and sum rules, find the modes, and apply Gonze and Lee's formulas."}, "values": {"electronic_permittivity": "3.97 (in HSE06, on the structure from r²SCAN+U+rVV10)", "static_permittivity": 8.8, "refractive_index": "1.993 (in HSE06, on the structure from r²SCAN+U+rVV10)", "birefringence": "0.121 (in HSE06, on the structure from r²SCAN+U+rVV10)", "lowest_optical_vibration_at_Γ_in_cm⁻¹": "78 (in r²SCAN+U+rVV10)", "highest_vibration_at_Γ_without_the_longitudinal_shift_in_cm⁻¹": "499 (in r²SCAN+U+rVV10)", "highest_vibration_at_Γ_with_the_longitudinal_shift_in_cm⁻¹": 554}, "structure": {"cell": {"a": 3.983, "c": 17.116}, "sites": [["Sr", "4e", 0, 0, 0.403], ["Cu", "2a", 0, 0, 0], ["O", "4c", 0, 0.5, 0], ["Br", "4e", 0, 0, 0.1778]], "relaxed_in": "r²SCAN+U+rVV10 (U = 3 eV on Cu)", "starting_structure": "a calculated one from the Materials Project"}, "notes_on_the_results": {"notes": ["Our DFT code calculated the vibrations at Γ and the Born charges in r²SCAN+U+rVV10, from the forces and the Berry phases with atoms moved, for the relaxed crystal, in its magnetic order and averaged over that order's domains. Perturbation theory here doesn't take that functional with spin, so the electronic permittivity is HSE06's, on the same structure. In our tests HSE06's electronic permittivity was 5% below the measured one in MnO, and 7 to 25% below PBEsol+U's in four oxides.", "Electronic permittivity ε∞, with the ions held: 4.13 in the plane of a and b and 3.65 along c, with a mean of 3.97. Well below the gap and above the vibrations, the mean gives a refractive index of 1.993, and the birefringence is 0.121, with the lower index for a field along c.", "Born charges in e, as means over directions: Sr +2.44, Cu +2.11 (principal values +1.16, +2.58 and +2.58), O −2.26 (principal values −3.15, −1.92 and −1.71), Br −1.23.", "Static permittivity, with the ions free and the cell held: 8.86 in the plane of a and b and 8.56 along c, with a mean of 8.76. Of the 4.78 that the ions add to the mean, 1.13 comes from the vibration at 106 cm⁻¹ (kinetic energy 62% Br, 22% Sr and 15% Cu), 1.11 from that at 171 cm⁻¹ (48% Sr and 39% Cu) and 1.04 from that at 336 cm⁻¹ (85% O and 15% Cu). The polar vibrations' mean frequency, weighted by what each adds and taken over inverse squares, is 154 cm⁻¹.", "Optical vibrations at Γ, without the longitudinal shift, in cm⁻¹: 78 (×2), 106*, 111* (×2), 114, 142*, 143 (×2), 171* (×2), 202, 251, 336* (×2), 366*, 499* (×2). Those marked * are infrared-active. The lowest one's kinetic energy is 59% Br and 41% Sr, and the highest one's 91% O. With the field that a long polar wave brings, the highest frequency in any direction is 554 cm⁻¹.", "For comparison, the crystal was relaxed again and calculated wholly in PBEsol, with a U of 7 eV on Cu, without dispersion forces. Its volume there is the same. That gives a mean electronic permittivity of 5.35 and a static one of 10.5, with the lowest vibration at 71 cm⁻¹."]}, "run_times": {"this_calculation": ["Our DFT code, r²SCAN+U+rVV10 finite-difference Γ-point phonons with their ground state (14 atoms, 75 k-points, spin-polarised): 16 min on 16 vCPUs (AMD EPYC).", "Our DFT code, r²SCAN+U+rVV10 single point with Berry-phase polarisation, 11 runs (14 atoms, 5×5×5 k-mesh, spin-polarised): 24 s to 2.7 min each on 16 vCPUs, summing to 14 min.", "Our DFT code, HSE06 single point (14 atoms, 24 k-points, spin-polarised): 74 s on 16 vCPUs (AMD EPYC).", "Our DFT code, HSE06 DFPT permittivity and Born charges with their ground state (14 atoms, 24 k-points, spin-polarised): 8.9 min on 32 vCPUs (Intel Xeon).", "Our DFT code, PBEsol+U single point, 5 runs (14 atoms, spin-polarised): from 8 s (24 k-points, light settings) to 80 s (192 k-points) on 4 vCPUs (Intel Xeon), summing to 2.3 min.", "Our DFT code, PBEsol+U search for the lowest filling of the orbitals, 2 runs (14 atoms, 15 k-points, spin-polarised, light settings): 6 to 7 s each on 4 vCPUs (Intel Xeon).", "Our DFT code, PBEsol+U relaxation, 2 runs (14 atoms, spin-polarised): 27 s (189 k-points, 2 steps) and 57 s (75 k-points, 8 steps) on 16 vCPUs (AMD EPYC).", "Our DFT code, PBEsol+U single point with band energies, 2 runs (14 atoms, 189 k-points, spin-polarised): 12 s (bands at 35 k-points) and 29 s (bands at 101 k-points) on 16 vCPUs.", "Our DFT code, PBEsol+U DFPT Γ-point phonons, permittivity and Born charges with their ground state (14 atoms, 120 k-points, 640-point k-mesh for the field's response in a reduced basis, spin-polarised): 13 min on 16 vCPUs (Intel Xeon).", "Together these used 17 vCPU-hours."]}}